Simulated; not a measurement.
{"formula": "MgZnSe2", "space_group": "Pmn2_1", "property": "point defect", "of": {"defect": "Li on Mg's site"}, "method": {"name": "HSE06 supercell at one k-point, with the atoms held where r²SCAN+rVV10 left them after a search in PBEsol, and corrected for its size", "program": "VASP 6.6.1, with our DFT code for the band gap and the permittivities, and pydefect 0.10.1 for the correction", "known_error": "Only two deep acceptors' levels were checked, which were 0.06 and 0.13 eV deeper than measured; it binds localised holes less deeply than our study in r²SCAN, by up to 2 eV in the widest gaps."}, "notes": ["Charges from +3 to −1 were calculated, in a supercell of 48 atoms whose images lie 10.0 Å apart. There, at one mean-value k-point, away from Γ, VASP relaxed 14 defect structures with PBEsol, and then, with r²SCAN+rVV10, the best at each charge that the defect held. A relaxation stops, often at its first step in the second functional, once it is predicted to gain under 4 meV more in the first or 8 meV in the second, and that gain is counted. One that runs out of steps may have up to 50 meV left. The size correction (after Kumagai and Oba) uses a static permittivity of 7.8 to 8.0 by axis.", "Only the nearest neighbours are listed, so longer bonds may be left out.", "The remaining notes are on the crystal's structure and ground state.", "The gap in r²SCAN+rVV10 is typically 20 to 30% too narrow, by our tests."], "caution": "Some of these results are doubtful; see the notes after them.", "structure": {"cell": {"a": 4.08, "b": 8.203, "c": 5.783}, "sites": [["Mg", "2a", 0, 0.1315, 0], ["Zn", "2a", 0, 0.6188, 0.004], ["Se", "2a", 0, 0.3832, 0.264], ["Se", "2a", 0, 0.8679, 0.2374]], "relaxed_in": "r²SCAN+rVV10", "starting_structure": "a calculated one from the Alexandria database"}, "values": {"host_band_gap_eV": 2.98, "stable_charges": [0, -1], "further_charges_may_be_stable": true, "transition_levels": [{"charges": "0/-1", "above_valence_band_eV": null, "below_conduction_band_eV": null}]}, "ground_state": {"method": "r²SCAN+rVV10", "program": "our DFT code", "energy_above_hull_meV_per_atom": 25, "magnetic_order": "none"}, "notes_on_the_results": {"notes": ["VASP then ran HSE06 on two of the defect's structures and on the perfect cell, with the atoms held. Those are the states that were stable in r²SCAN or might become so, and the hybrid hasn't tested any other charge. The valence-band top is the perfect cell's highest level, moved by r²SCAN's step from its k-point to the true top, and the gap of 3.0 eV is HSE06's by our DFT code.", "As the Fermi level rises through the gap, the defect's charge goes from 0 to −1. (0/−1) isn't settled: at a charge of 0, the study in r²SCAN, with self-interaction taken out, traps its hole, and the hybrid binds it less than that study does, and by under 0.6 eV if at all, on a structure from that study. It isn't known whether the defect can turn positive.", "Counting from the valence-band top, the study from r²SCAN+rVV10's energies, in the same gap, has (0/−1) at 0.53 eV. That study's energy at a charge of 0 isn't plain r²SCAN's, whose self-interaction tends to spread a carrier. The trapped hole's energy is taken from its orbital, as calculated in the same structure without that carrier.", "At a charge of −1, it has 4 Se at 2.48 to 2.50 Å, where Mg had 4 Se at 2.55 Å.", "With self-interaction taken out, the study in r²SCAN traps a hole 0.53 eV from the valence-band top, at a charge of 0. Methods can differ by half an eV or more on such a carrier, even on one structure.", "These further numbers aren't settled. A state at a charge of 0 isn't counted, since a carrier is bound less than in r²SCAN with its self-interaction taken out. If it is counted, then by HSE06's own states, at 0 and −1, (0/−1) lies 0.16 eV above the valence-band top. The energy of so spread a hole depends on the cell. At its one k-point, the perfect crystal's highest filled level lies 0.27 eV below the valence-band top, and the hole gains up to 0.11 eV by exchange with itself.", "No starting structure put a second hole into the first one's distortion, so a state with two may lie lower than any here, which would deepen its level or add one.", "HSE06 often makes so wide a gap too narrow, by a few tenths of an eV or, in the widest, by over 2 eV, so levels may lie further from one edge or both than is given, and one just inside the true gap may be missed.", "Another form of this crystal is 1 meV per atom lower, so this one may be unstable to a distortion that this supercell can't hold."]}, "run_times": {"this_property": ["Our DFT code, r²SCAN single point, 2 runs (8 atoms): 10 s (48 k-points) and 13 s (210 k-points) on 4 vCPUs.", "Our DFT code, r²SCAN single point with band energies, 3 runs (8 atoms): from 6 s (48 k-points, bands at 4 k-points) to 13 s (48 k-points, bands at 87 k-points) on 4 vCPUs (AMD EPYC), summing to 26 s.", "Our DFT code, HSE06 single point (8 atoms, 64 k-points): 44 s on 16 vCPUs (Intel Xeon).", "Our DFT code, r²SCAN DFPT Γ-point phonons, permittivity and Born charges with their ground state (8 atoms, 80 k-points, 350-point k-mesh for the density and further k-points of its own for the field's response): 2.2 min on 4 vCPUs (AMD EPYC 9R45).", "pydefect, finite-size charge corrections, 22 runs: 2 to 3 s each on 4 vCPUs, summing to 46 s.", "Its runs, timed or not, include those on the perfect crystal, and the semilocal search for the defect's structures."]}}